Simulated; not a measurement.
{"material": "amorphous Zr₄₁La₃₀Hf₂₁Sr₈ oxide", "family": "amorphous high-κ oxides", "design": {"base": "Zr", "second": "Hf", "second_percent": 21, "third": "Sr", "third_percent": 8, "fourth": "La", "fourth_percent": 30, "nitrogen": 0}, "nominal_atomic_percent": {"Hf": 7.58, "La": 10.83, "O": 63.9, "Sr": 2.89, "Zr": 14.8}, "method": "One cell of this glass, which learned potentials quenched from the melt and DFT then relaxed. One cell's values scatter about the glass's. Springs kept the hot anions from pairing. So fast a quench leaves more disorder than a real glass has, and the composition may really crystallise or unmix. VASP then calculated the cells in r²SCAN+rVV10 at one k-point, without spin. A cell counts as relaxed if no force is over 0.15 eV/Å. A learned potential proposes how the ions follow a strain or a field, and directions in which it slides are pinned. That can leave one cell's modulus a fifth too high. The moduli are Voigt's averages, an upper bound. Neighbours are counted within 1.32 times the cation's usual distance to its three nearest anions, and their means are over the cations. The mean bond length averages each kind of bond's median. The formation energy is from the elements' crystals and molecules, whose runs had their own cutoff and k-meshes, with no correction. The electrons' responses are plain r²SCAN's. The spectrum is of independent electrons on a finer mesh, with the empty bands raised by HSE06's shift. Tauc's line is fitted where α is 30,000 to 200,000 per cm, and no gap is given where it ends well below the cells' lowest transitions. The index is at 633 nm, from ε∞ in a finite field, with that spectrum's dispersion.", "check_against_measurements": {"summary": "Against measurements on dense films and bulk glasses of oxides and oxynitrides, this method's mean error, and its root-mean-square error in a change, were: density 1% low and 5% (45 cases); Young's modulus 18% low and 21% (29 cases); index 1% high and 3% (34 cases); dielectric constant κ 3% low and 37% (76 cases); Tauc gap 13% low and 23% (31 cases, and 1 with no value). Over amorphous materials of all sorts, they were 1% high and 2% for 50 bond lengths, and 1% high and 13% for 53 coordination numbers. No formation energy or thermal conductivity was compared.", "properties": {"density": {"bar": "met", "least_change_taken_as_resolved": "12%"}, "Young's modulus": {"bar": "missed, with an error in a change of 21% (23% among films), against a bar of 11% and 64% for predicting no change", "least_change_taken_as_resolved": "26%"}, "refractive index": {"bar": "missed, with an error in a change of 4.1% among films, against a bar of 3.5% and 19% for predicting no change", "least_change_taken_as_resolved": "7%"}, "dielectric constant κ": {"bar": "missed, with an error in a change of 37% (45% among films), against a bar of 15% and 90% for predicting no change", "least_change_taken_as_resolved": "57%"}, "Tauc gap": {"bar": "missed, with an error in a change of 23%, against a bar of 9% and 39% for predicting no change", "least_change_taken_as_resolved": "26%"}, "mean bond length": {"bar": "missed, with an error in a change of 2.7% among films, against a bar of 2% and 22% for predicting no change", "least_change_taken_as_resolved": "4%"}, "mean coordination number": {"bar": "missed, with an error in a change of 13% (15% among films), against a bar of 10% and 69% for predicting no change", "least_change_taken_as_resolved": "17%"}}}, "known_limit": "In the comparison with measurements, five of nine films with much La or Zr had a calculated κ of 1.6 to 1.8 times the measured one, though two of LaLuO₃ had a third too little. So a rise in κ that comes from adding either may not be real.", "atoms_in_the_cell": {"Hf": 8, "La": 10, "O": 64, "Sr": 3, "Zr": 15}, "density_g_per_cm3": 6.59, "youngs_modulus_gpa": 121.563, "mean_coordination": 6.611, "mean_bond_length_angstrom": 2.282, "formation_energy_ev_per_atom": -3.697, "static_dielectric_constant": 21.491, "refractive_index": 2.109, "tauc_gap_ev": 5.202, "bulk_modulus_gpa": 111.449, "shear_modulus_gpa": 46.109, "electronic_dielectric_constant": 4.307, "hse06_gap_between_levels_at_gamma_ev": 4.954, "failures": [], "structure_from_the_learned_potential": {"cubic_cell_side_angstrom": 11.157, "positions_angstrom": {"Hf": [[6.665, 7.277, 3.293], [9.245, 6.334, 7.602], [9.882, 8.259, 0.639], [7.632, 8.65, 5.936], [0.283, 5.08, 0.728], [4.637, 2.853, 6.516], [0.026, 10.506, 9.471], [5.388, 3.894, 3.544]], "La": [[4.164, 8.749, 8.515], [1.071, 8.66, 6.442], [6.32, 0.647, 3.507], [8.181, 4.008, 5.604], [5.664, 9.858, 0.431], [1.566, 9.741, 1.468], [9.622, 10.444, 3.598], [3.069, 1.208, 8.992], [8.607, 0.875, 0.271], [1.08, 4.66, 6.875]], "O": [[4.719, 5.992, 0.202], [1.418, 6.005, 2.327], [10.43, 10.29, 0.398], [4.862, 3.19, 10.479], [10.778, 10.178, 5.6], [7.442, 4.469, 10.8], [2.369, 2.674, 10.91], [2.309, 9.851, 3.765], [9.423, 4.123, 3.319], [7.744, 10.529, 5.2], [1.233, 0.11, 7.814], [11.122, 5.019, 9.755], [8.354, 8.003, 3.982], [4.003, 4.442, 5.174], [2.283, 0.998, 1.974], [0.581, 7.461, 0.234], [7.835, 10.888, 2.065], [3.844, 4.371, 2.261], [6.29, 4.014, 7.096], [6.844, 3.147, 2.314], [0.816, 3.463, 1.869], [9.619, 1.96, 5.196], [5.42, 1.863, 8.109], [4.2, 2.074, 3.312], [3.302, 1.465, 6.067], [5.554, 5.428, 9.09], [11.057, 2.762, 7.693], [10.107, 5.275, 6.006], [1.589, 0.041, 10.69], [10.684, 1.445, 10.172], [9.86, 3.516, 0.382], [1.128, 3.936, 4.589], [3.808, 6.921, 3.326], [6.491, 5.406, 4.204], [5.585, 8.834, 2.63], [9.092, 8.41, 7.32], [0.164, 6.777, 7.731], [7.485, 10.574, 10.04], [8.122, 6.725, 9.269], [7.055, 6.078, 1.681], [1.578, 6.533, 5.218], [3.414, 8.597, 6.227], [7.713, 6.485, 6.353], [6.585, 9.218, 7.586], [9.775, 6.083, 1.333], [0.915, 1.22, 4.688], [3.353, 8.502, 0.718], [8.667, 4.357, 8.128], [5.909, 8.153, 9.909], [10.504, 1.258, 2.226], [4.586, 10.763, 4.525], [1.49, 8.915, 8.915], [2.905, 6.469, 8.63], [2.179, 5.548, 10.981], [7.908, 8.184, 0.285], [10.04, 8.71, 9.724], [10.681, 8.683, 2.492], [5.178, 0.887, 1.127], [3.321, 3.722, 8.001], [8.086, 2.188, 9.414], [5.845, 7.976, 5.098], [9.777, 0.031, 8.072], [4.313, 10.606, 9.632], [6.102, 2.57, 5.002]], "Sr": [[7.331, 0.445, 7.686], [5.31, 6.137, 6.625], [10.437, 6.494, 3.79]], "Zr": [[3.881, 2.346, 1.211], [0.748, 1.733, 0.668], [8.304, 4.428, 1.54], [6.547, 3.515, 9.083], [1.128, 7.006, 9.491], [10.914, 0.84, 6.591], [7.964, 8.78, 9.192], [2.84, 0.748, 4.191], [4.068, 8.843, 4.327], [6.669, 6.41, 10.756], [3.724, 4.78, 9.778], [2.477, 5.297, 3.945], [9.911, 3.29, 9.32], [3.257, 6.637, 1.315], [10.915, 2.68, 3.673]]}}, "structure_relaxed_by_dft": {"cubic_cell_side_angstrom": 11.13, "positions_angstrom": {"Hf": [[6.643, 7.262, 3.272], [9.233, 6.322, 7.59], [9.844, 8.219, 0.631], [7.614, 8.618, 5.911], [0.29, 5.073, 0.729], [4.62, 2.845, 6.495], [0.015, 10.477, 9.443], [5.382, 3.887, 3.532]], "La": [[4.138, 8.727, 8.526], [1.084, 8.663, 6.433], [6.316, 0.655, 3.512], [8.157, 4.015, 5.588], [5.666, 9.841, 0.438], [1.553, 9.71, 1.455], [9.602, 10.419, 3.579], [3.051, 1.203, 8.956], [8.586, 0.888, 0.274], [1.104, 4.668, 6.881]], "O": [[4.703, 5.999, 0.171], [1.411, 5.995, 2.323], [10.397, 10.262, 0.384], [4.866, 3.175, 10.467], [10.745, 10.151, 5.581], [7.454, 4.443, 10.767], [2.361, 2.684, 10.875], [2.276, 9.81, 3.773], [9.399, 4.125, 3.319], [7.718, 10.51, 5.177], [1.221, 0.083, 7.78], [11.093, 5.019, 9.716], [8.341, 7.978, 3.971], [4.002, 4.432, 5.156], [2.267, 0.987, 1.979], [0.579, 7.42, 0.252], [7.807, 10.854, 2.049], [3.853, 4.383, 2.237], [6.263, 4.002, 7.075], [6.834, 3.115, 2.307], [0.829, 3.461, 1.888], [9.576, 1.959, 5.195], [5.398, 1.858, 8.092], [4.169, 2.1, 3.311], [3.285, 1.443, 6.063], [5.556, 5.408, 9.064], [11.056, 2.755, 7.681], [10.082, 5.282, 5.992], [1.575, 0.045, 10.67], [10.66, 1.435, 10.143], [9.865, 3.497, 0.382], [1.118, 3.933, 4.6], [3.811, 6.903, 3.313], [6.482, 5.397, 4.203], [5.562, 8.818, 2.624], [9.075, 8.397, 7.294], [0.167, 6.784, 7.706], [7.488, 10.544, 10.008], [8.125, 6.703, 9.268], [7.015, 6.032, 1.679], [1.598, 6.531, 5.201], [3.431, 8.589, 6.235], [7.679, 6.477, 6.361], [6.557, 9.196, 7.554], [9.744, 6.072, 1.329], [0.901, 1.222, 4.682], [3.35, 8.487, 0.701], [8.651, 4.352, 8.097], [5.914, 8.133, 9.866], [10.469, 1.255, 2.219], [4.562, 10.741, 4.485], [1.499, 8.895, 8.915], [2.888, 6.426, 8.594], [2.174, 5.519, 10.96], [7.86, 8.149, 0.314], [10.02, 8.662, 9.705], [10.646, 8.667, 2.469], [5.156, 0.874, 1.148], [3.31, 3.712, 7.975], [8.075, 2.175, 9.37], [5.83, 7.947, 5.075], [9.741, 0.015, 8.052], [4.305, 10.596, 9.607], [6.088, 2.559, 4.991]], "Sr": [[7.301, 0.446, 7.632], [5.281, 6.13, 6.62], [10.431, 6.493, 3.79]], "Zr": [[3.879, 2.351, 1.203], [0.744, 1.73, 0.672], [8.285, 4.408, 1.54], [6.536, 3.501, 9.057], [1.123, 6.987, 9.475], [10.876, 0.845, 6.568], [7.93, 8.762, 9.154], [2.823, 0.745, 4.174], [4.049, 8.816, 4.319], [6.665, 6.388, 10.728], [3.718, 4.762, 9.762], [2.47, 5.272, 3.935], [9.891, 3.282, 9.296], [3.253, 6.618, 1.313], [10.884, 2.684, 3.673]]}}, "run_times": ["melt and quench on the learned potential PET-MAD-S 1.6 (with VASP's single points, to correct its pressure), 6 runs (97 to 103 atoms): 5,021 to 14,292 s each on 4 vCPUs (AMD EPYC).", "r²SCAN+rVV10 relaxation in VASP, 6 runs (97 to 103 atoms): 516 to 1,241 s each on 16 vCPUs (AMD EPYC, Intel Xeon).", "r²SCAN response to a field in VASP, 4 runs (100 to 102 atoms): 1,589 to 3,477 s each on 16 vCPUs (AMD EPYC, Intel Xeon).", "r²SCAN+rVV10 force constants in VASP, 4 runs (100 to 102 atoms): 981 to 1,672 s each on 16 vCPUs (AMD EPYC, Intel Xeon).", "r²SCAN+rVV10 elastic constants in VASP, 6 runs (97 to 103 atoms): 1,091 to 3,600 s each on 16 vCPUs (AMD EPYC, Intel Xeon).", "HSE06 levels in VASP, 4 runs (100 to 102 atoms): 513 to 661 s each on 16 vCPUs (AMD EPYC, Intel Xeon).", "r²SCAN optical spectrum in VASP, 4 runs (100 to 102 atoms): 1,213 to 1,770 s each on 16 vCPUs (AMD EPYC, Intel Xeon)."]}